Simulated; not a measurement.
{"formula": "Mg3Ni2Si4", "space_group": "C2/m", "property": "Bader charges", "method": {"name": "r²SCAN, with Bader's analysis of the density", "program": "our DFT code", "known_error": "In our tests on over 100 crystals, our DFT code's and VASP's mean charges of an element differed by 0.01 e in the median, and by about 0.3 e at most, in perchlorates, where our DFT code's match a calculation with all the electrons."}, "notes": ["Sites are numbered by element in the order of the structure's list, and are given only where an element's atoms differ by 0.05 e or more.", "A Bader charge is not an oxidation state: in a salt it's usually smaller, and in an alloy it also counts how the atoms share the space.", "Our own script averages the atoms' charges, and gives any maximum of the density on a bond between two like atoms of a non-metal or metalloid to those atoms.", "Electrons between the atoms, as in an electride, count as an atom's unless the density has a maximum there."], "structure": {"cell": {"a": 9.701, "b": 3.968, "c": 7.483, "beta": 105.49}, "sites": [["Mg", "2a", 0, 0, 0], ["Mg", "4i", 0.3835, 0, 0.3107], ["Ni", "4i", 0.3149, 0, 0.6393], ["Si", "4i", 0.0946, 0, 0.418], ["Si", "4i", 0.2776, 0, 0.9223]], "relaxed_in": "r²SCAN", "starting_structure": "a calculated one from the Alexandria database"}, "values": {"mean_charges_e": {"Mg": 1.63, "Ni": -0.9, "Si": -0.77}, "charges_of_unlike_sites_e": {"Si1": -0.57, "Si2": -0.96}, "mean_basin_volumes_Å3": {"Mg": 6.0, "Ni": 16.5, "Si": 22.0}}, "ground_state": {"method": "r²SCAN", "program": "our DFT code", "energy_above_hull_meV_per_atom": 91, "magnetic_order": "none"}, "run_times": {"this_property": ["Our DFT code, r²SCAN single point with Bader charges (9 atoms, 750 k-points): 20 s on 16 vCPUs (Intel Xeon)."]}}